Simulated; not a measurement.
{"formula": "Cs2CdVBr6", "space_group": "Fm-3m", "property": "relaxed structure and formation energy", "method": {"name": "r²SCAN+U+rVV10 (U = 1 eV on V)", "program": "dft", "known_error": "On oxides and halides with a U in our tests, it missed measured formation enthalpies by 0.03 eV per atom and volumes by 2% on average. Its competing phases and elements may have used any of our builds. Put on one zero, their energies agreed within 0.13 meV per atom in nine of ten, but about one magnetic run in fifty ended in another state."}, "notes": ["A learned potential took the relaxation's first steps, and DFT finished it. No distortion of lower symmetry was looked for, except any that an order of spins or orbitals brings, so the crystal may be unstable against one.", "The hull is built from a list of measured and predicted phases of these elements, in the same method. Most of those were relaxed by a learned potential and then loosely by DFT, which in a few left the potential's cell as it was.", "The energies of the metals with a U, and of O₂, F₂ and Cl₂, each have a shift that is fitted to measured formation enthalpies.", "The formation energy is relative to bcc Cs, hcp Cd, V's fitted energy and solid Br₂.", "Our list of phases has no other structure of this formula, so none was compared.", "Its gap is called direct or indirect in the zone of the magnetic cell, which is twice as large as the crystal's primitive cell and folds its bands.", "In our tests on five chlorides and bromides, the gap in r²SCAN with a U was up to 1.5 eV too narrow.", "r²SCAN+U+rVV10 can choose the wrong magnetic order, or give one to a crystal that really has none."], "structure": {"cell": {"a": 10.813}, "sites": [["Cs", "8c", 0.25, 0.25, 0.25], ["Cd", "4a", 0, 0, 0], ["V", "4b", 0.5, 0.5, 0.5], ["Br", "24e", 0.2543, 0, 0]], "relaxed_in": "r²SCAN+U+rVV10 (U = 1 eV on V)", "before_relaxation": {"source": "a calculated one from the Alexandria database", "space_group": "Fm-3m", "cell": {"a": 10.984}, "sites": [["Cs", "8c", 0.25, 0.25, 0.25], ["Cd", "4a", 0, 0, 0], ["V", "4b", 0.5, 0.5, 0.5], ["Br", "24e", 0.2568, 0, 0]]}}, "values": {"formation_energy_eV_per_atom": -1.511, "energy_above_hull_meV_per_atom": 46, "band_gap_eV": 1.69, "gap_is_direct": false, "least_direct_gap_eV": 1.81, "density_g_per_cm3": 4.77, "volume_Å3_per_atom": 31.61, "magnetic_order": "antiferromagnetic", "kind_of_order_is_decided_in_this_method": true, "net_moment_μB_per_formula_unit": 0.0, "dimensions_of_bonding": 3, "is_polar": false, "nearest_neighbours_Å": {"V–Br": 2.66, "Cd–Br": 2.75, "Cs–Br": 3.82}, "neighbours": {"Cs": "12 Br at 3.82 Å [CsBr₁₂ cuboctahedron]", "Cd": "6 Br at 2.75 Å [CdBr₆ octahedron]", "V": "6 Br at 2.66 Å [VBr₆ octahedron]", "Br": "1 V at 2.66 Å, 1 Cd at 2.75 Å (V–Br–Cd 180°) and 4 Cs at 3.82 Å"}, "lowest_mixture_of_other_formulas": [{"formula": "CsCdBr3", "space_group": "P6_3/mmc", "share_of_atoms": 0.5, "formation_energy_eV_per_atom": -1.498, "structure_is_from": "the Materials Project"}, {"formula": "CsVBr3", "space_group": "P6_3/mmc", "share_of_atoms": 0.5, "formation_energy_eV_per_atom": -1.617, "structure_is_from": "the Materials Project"}], "energy_above_that_mixture_meV_per_atom": 46}, "notes_on_the_results": {"notes": ["Through its 6 Br, Cd shares corners with 6 V. Through its 6 Br, V shares corners with 6 Cd. That count leaves out Cs.", "The spins lie 7.6 Å or more apart and hardly couple, so they would be paramagnetic at all but the lowest temperatures.", "Occupations of the d shells' natural orbitals, out of 1 for each spin, with U = 1 eV on V: V, majority 0.99 × 3, 0.15 × 2 and minority 0.12 × 2, 0.03 × 3."]}, "run_times": {"relaxation_and_ground_state": ["The learned potential PET-OMat, first guess at the structure, which DFT may not use (10 atoms): 8 s on 4 vCPUs (AMD EPYC).", "r²SCAN+U+rVV10 single point, 5 runs (10 atoms, spin-polarised): from 12 s (4×4×4 k-mesh, light settings) to 24 s (128 k-points) on 4 vCPUs (Intel Xeon), summing to 88 s.", "r²SCAN+U+rVV10 single point, 3 runs (20 atoms, spin-polarised): from 11 s (32 k-points, light settings) to 18 s (64 k-points) on 16 vCPUs (Intel Xeon), summing to 40 s.", "r²SCAN+U+rVV10 relaxation (10 atoms, 3×3×3 k-mesh, spin-polarised, 4 steps): 21 s on 4 vCPUs (Intel Xeon).", "r²SCAN+U+rVV10 single point (10 atoms, 3×3×3 k-mesh, light settings): 13 s on 4 vCPUs (Intel Xeon).", "r²SCAN+U+rVV10 single point with band energies, 2 runs (20 atoms, 64 k-points, spin-polarised): 16 s (bands at 6 k-points) and 21 s (bands at 29 k-points) on 16 vCPUs (Intel Xeon).", "Together these used 29 vCPU-minutes."]}}